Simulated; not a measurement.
{"material": "amorphous Si₅₀Al₂₁La₁₇Sr₁₂ oxide", "nominal_atomic_percent": {"Al": 7.81, "La": 6.32, "O": 62.83, "Si": 18.59, "Sr": 4.46}, "how_its_cells_were_made": "The learned potential PET-MAD-S 1.6 cooled 6 melts of about 100 atoms (starting temperature 3200 to 4000 K) at 71 to 87 K/ps, with its pressure corrected to DFT's, to 45% of their starting temperature, and then to 300 K in a few ps. VASP, in r²SCAN+rVV10 without spin, then relaxed each glass's atoms and volume at 0 K. Springs kept the hot anions from pairing. So fast a quench leaves more disorder than a real glass has, and the composition may really crystallise or unmix.", "cell": "Number 6 of 6. One cell's values scatter about the glass's.", "atoms_in_the_cell": {"Al": 8, "La": 6, "O": 62, "Si": 18, "Sr": 5}, "structure": {"method": "A learned potential's quench, last relaxed in r²SCAN+rVV10 by our DFT code.", "cubic_cell_side_angstrom": 11.032, "positions_angstrom": {"Al": [[4.12, 0.88, 6.13], [8.4, 4.87, 5.43], [3.77, 6.42, 5.76], [6.15, 8.62, 0.35], [7.14, 0.21, 4.17], [6.14, 2.78, 5.35], [0.09, 10.18, 4.96], [6.7, 10.55, 6.54]], "La": [[1.96, 1.8, 1.91], [9.73, 8.0, 7.16], [9.77, 4.58, 2.56], [9.37, 1.49, 7.16], [10.4, 0.66, 10.65], [6.73, 2.46, 1.51]], "O": [[0.6, 7.82, 0.54], [5.9, 1.02, 5.39], [1.63, 4.93, 9.43], [2.23, 2.99, 0.06], [8.16, 0.1, 5.71], [3.87, 9.03, 4.3], [9.83, 7.12, 2.28], [0.66, 10.58, 6.55], [8.1, 1.79, 3.54], [10.29, 1.81, 2.03], [2.74, 7.79, 6.53], [3.64, 7.77, 9.11], [5.97, 4.18, 8.11], [8.01, 5.26, 3.75], [2.46, 6.06, 4.56], [3.15, 0.61, 4.7], [6.93, 9.04, 9.91], [2.06, 9.65, 8.52], [1.4, 9.79, 3.82], [10.09, 4.32, 5.11], [0.09, 2.82, 7.07], [8.75, 10.55, 3.0], [2.98, 0.81, 7.5], [4.84, 10.16, 6.56], [1.01, 7.34, 8.46], [4.95, 9.92, 0.51], [0.58, 0.81, 8.78], [9.61, 9.43, 0.79], [3.34, 3.87, 3.19], [7.63, 5.26, 9.54], [9.34, 4.42, 0.29], [4.56, 1.43, 1.02], [5.76, 3.17, 3.65], [6.7, 0.22, 8.26], [3.36, 7.06, 1.55], [7.94, 0.41, 0.66], [9.12, 7.08, 10.75], [3.62, 3.3, 8.87], [10.55, 0.74, 4.43], [5.61, 7.0, 0.14], [10.15, 8.74, 5.11], [6.46, 9.54, 4.79], [1.57, 3.61, 5.07], [8.48, 6.42, 6.27], [1.31, 0.19, 0.59], [6.31, 2.94, 10.36], [4.61, 2.75, 6.44], [7.22, 8.89, 1.7], [0.68, 5.37, 6.89], [7.59, 3.42, 5.99], [5.24, 7.52, 6.0], [9.16, 10.36, 8.9], [3.86, 5.33, 7.17], [6.03, 0.22, 2.72], [5.27, 5.1, 1.95], [3.36, 10.62, 2.36], [1.0, 4.85, 2.77], [10.16, 5.62, 8.95], [3.89, 5.09, 10.77], [4.93, 5.4, 4.71], [7.44, 9.04, 7.42], [8.38, 2.81, 8.76]], "Si": [[2.09, 4.64, 3.93], [7.6, 9.96, 8.79], [9.11, 5.53, 10.2], [2.82, 4.08, 10.11], [0.33, 3.99, 6.06], [10.07, 7.82, 0.83], [0.68, 5.74, 8.47], [9.53, 1.05, 3.24], [1.57, 0.03, 7.8], [7.14, 3.7, 9.19], [4.81, 11.02, 1.7], [8.27, 10.1, 1.47], [2.48, 8.1, 8.06], [4.86, 4.5, 3.41], [4.44, 3.93, 7.6], [2.92, 10.27, 3.91], [4.45, 6.12, 0.88], [5.04, 8.98, 5.42]], "Sr": [[4.69, 1.12, 9.58], [5.83, 6.92, 8.43], [8.07, 7.69, 3.97], [2.54, 8.98, 0.0], [1.32, 7.42, 2.9]]}}, "density": {"method": "The volume that VASP's r²SCAN+rVV10 gave after the learned potential's quench.", "known_error": "It was 4% from the measured density (root mean square) in 45 oxide glasses and dense films.", "g_per_cm3": 3.69}, "thermal_conductivity": {"method": "Calculated by the harmonic theory of Allen and Feldman, in r²SCAN+rVV10 without spin, by our plane-wave PAW DFT code. That relaxed the cell's atoms again at its volume, to 0.003 eV/Å, and found its force constants by perturbation theory, at 500 eV and Γ. They were interpolated to 4×4×4 wavevectors, with the long-ranged forces of the Born charges. A mode's diffusivity sums its couplings to the others by the heat flux, and we gave that sum's delta function a Gaussian's standard deviation of 1.3 meV, which is four spacings of the lower half of the modes. The modes have Bose–Einstein statistics, and the structure is frozen at every temperature. Anharmonicity, the long free paths of sound waves, any electrons' heat and a film's interfaces are left out.", "known_error": "It usually reads low, and it failed its check on films. For about 55 bulk oxide glasses at room temperature, it gave a median 0.8 of the measured value, and 0.65 to 1.1 for eight in ten. About a quarter of those were measured as diffusivities, which we multiplied by our own heat capacities. For 19 oxide and nitride films the median was 0.8 too, but that range was 0.5 to 1.6, and it predicted the changes between one laboratory's films no better than assuming none. In–Zn and In–Ga–Zn oxides read 0.45 to 0.75, and no oxide of Hf or Zr could be checked. Other temperatures are nearly unchecked, and the cold values can be much lower still, as Si₃N₄'s was at 100 K.", "at_300_k_w_per_m_k": 0.732, "along_x_y_and_z_at_300_k_w_per_m_k": [0.783, 0.648, 0.766], "by_temperature_w_per_m_k": {"100 K": 0.377, "150 K": 0.513, "200 K": 0.609, "250 K": 0.68, "300 K": 0.732, "400 K": 0.803, "500 K": 0.846, "600 K": 0.874}, "notes_on_the_results": {"cautions": ["It had an imaginary mode of 13.4 cm⁻¹ at Γ, and was pushed along that and relaxed again."]}}, "dielectric_response": {"method": "Perturbation theory in r²SCAN+rVV10 by our DFT code, on a shifted 2×2×2 mesh, with the ions' part from the harmonic modes at Γ. One soft mode can dominate that part in a cell.", "known_error": "These weren't themselves checked against measurements. In 356 oxide cells both constants were a median 2% above those of a method in VASP, whose static constant erred by about 25% against measured oxides. That one was 1.6 to 1.8 times too high for five of nine films with much La or Zr, and only 0.4 to 0.6 of the four highest measured constants, those of Nb₂O₅, SrTa₂O₆, LaLuO₃ and a bismuth borate.", "electronic_dielectric_constant": 2.83, "static_dielectric_constant": 9.51, "mean_born_charges_e": {"Al": 2.82, "La": 3.8, "O": -1.85, "Si": 3.18, "Sr": 2.47}}, "run_times": ["r²SCAN+rVV10 relaxation, perturbation theory with a field and Allen–Feldman sums in our DFT code (99 atoms): 884 s on 16 vCPUs (AMD EPYC)."]}